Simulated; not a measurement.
{"material": "amorphous Al₀.₉Ge₀.₁O₁.₅₅ on Ge", "family": "amorphous insulators on silicon, germanium and other cubic channels", "design": {"channel": "Ge", "host": "Al", "guest": "Ge", "share": 0.1, "nitrogen": 0}, "what": "one cell of amorphous Al₀.₉Ge₀.₁O₁.₅₅", "formula": "Al44Ge5O76", "method": "Quenched from the melt with the learned potential PET-MAD, which also gave the vibrations, and relaxed with its cell in r²SCAN (our DFT code). The gap with vibrations is from one snapshot, so its difference from the gap at rest is noisy. A gap is at Γ. It passes over one filled level for every 20 anions, and up to as many empty ones that are spread over fewer than ten atoms. Our DFT code is version 0.2.0, and VASP is version 6.6.1, in our patched build r10. PET-MAD gives forces in two ways, as the gradient of its energy and by a quicker direct prediction, which needn't agree with it. This cell was quenched with the gradient, and the glasses in the method's own check against measurements with the direct forces. The optical permittivity is from r²SCAN in VASP.", "check_against_measurements": {"summary": "This method failed its check, against internal photoemission from one group on 12 channels and photoemission from seven groups on silicon. Between channels, a change in the insulator's conduction edge over the channel's valence edge was 0.68 eV off (root mean square), where 0.5 was allowed and predicting no change gives 0.70. A change of insulator was 0.69 eV off for electrons, against 0.64, and 0.87 for holes, against 0.92. Without silica, both were about twice as far off as predicting no change. Against internal photoemission, the conduction edges of insulators other than silica lay 0.5 eV too low on silicon, on average, and 0.5 eV too high on germanium. Barriers for holes were 0.7 eV too high on average, and Al₂O₃'s and HfO₂'s on silicon 0.9 to 2.3 eV too high. Nine of the alloy channels weren't compared, SiGe among them. The channel's gap, which the barrier for electrons subtracts, is unchecked, as are the density, the permittivity and the bonds.", "properties": {}}, "caveats": ["By our own rule, a cell is partly crystallised if its cations' strongest Bragg peak is over half a perfect crystal's. Glassy ones have 0.15 to 0.4 of it, and some lie between.", "The hybrid's gaps of these glasses can miss those of real films by about 2 eV either way. Silica's is 9.9 eV against a measured 8.9 (Afanas'ev and Stesmans, 2000)."], "quench_ps": 13.8, "partly_crystallised": false, "density_g_cm3": 2.985, "optical_permittivity_zz": 2.605, "gap_ev": {"r2scan": 3.584, "hse06": 4.742, "dielectric_dependent_pbe0": 6.864, "dielectric_dependent_pbe0_with_vibrations": 6.641}, "cations": {"Al": {"anions_around": 4.523, "median_bond_angstrom": 1.811}, "Ge": {"anions_around": 4.4, "median_bond_angstrom": 1.782}}, "largest_force_left_ev_angstrom": 0.029, "structure_from_learned_potential": {"lattice_angstrom": [[11.606, 0.0, 0.0], [0.0, 11.606, 0.0], [0.0, 0.0, 11.606]], "sites_fractional": [["O", 0.0914, 0.6667, 0.2873], ["O", 0.3249, 0.9294, 0.9621], ["Ge", 0.9469, 0.7188, 0.312], ["O", 0.947, 0.1512, 0.918], ["Al", 0.9373, 0.3012, 0.9392], ["O", 0.8713, 0.6134, 0.3855], ["O", 0.2111, 0.8234, 0.1557], ["Al", 0.4761, 0.9653, 0.9408], ["Al", 0.2043, 0.6822, 0.39], ["O", 0.6609, 0.4134, 0.7528], ["O", 0.2737, 0.5859, 0.6709], ["O", 0.0097, 0.6202, 0.8181], ["Al", 0.7991, 0.3969, 0.6925], ["Al", 0.517, 0.4987, 0.4347], ["O", 0.9677, 0.9371, 0.8178], ["Al", 0.4793, 0.7112, 0.8234], ["O", 0.5964, 0.9575, 0.0524], ["Ge", 0.6724, 0.9561, 0.4141], ["O", 0.4955, 0.6453, 0.136], ["Al", 0.8791, 0.2564, 0.1824], ["O", 0.3651, 0.1798, 0.6885], ["O", 0.1322, 0.8295, 0.9451], ["O", 0.6911, 0.9316, 0.2671], ["Al", 0.3274, 0.1199, 0.2763], ["O", 0.4966, 0.5462, 0.5787], ["O", 0.6913, 0.7222, 0.0755], ["Al", 0.7766, 0.8079, 0.6159], ["O", 0.7826, 0.0996, 0.6587], ["O", 0.6727, 0.4849, 0.4252], ["O", 0.2019, 0.0165, 0.789], ["O", 0.0505, 0.3947, 0.9668], ["Al", 0.3961, 0.4928, 0.6824], ["Al", 0.8301, 0.9166, 0.8831], ["O", 0.2968, 0.3905, 0.5958], ["O", 0.8285, 0.3232, 0.0435], ["O", 0.0545, 0.505, 0.6041], ["Al", 0.9674, 0.601, 0.6715], ["Al", 0.1718, 0.6781, 0.1541], ["O", 0.7142, 0.5007, 0.1802], ["O", 0.0115, 0.1398, 0.7222], ["Al", 0.0303, 0.8284, 0.5377], ["O", 0.1558, 0.7375, 0.5239], ["Al", 0.4531, 0.8739, 0.6747], ["O", 0.978, 0.8347, 0.3979], ["O", 0.3534, 0.2206, 0.3937], ["O", 0.3649, 0.9956, 0.3543], ["Al", 0.3942, 0.2276, 0.0333], ["O", 0.8509, 0.3405, 0.2965], ["Al", 0.024, 0.7852, 0.8435], ["O", 0.1256, 0.6059, 0.0388], ["Al", 0.1946, 0.497, 0.5705], ["O", 0.6747, 0.1051, 0.4412], ["Al", 0.4274, 0.6944, 0.2641], ["Al", 0.2753, 0.4725, 0.2929], ["O", 0.5076, 0.7985, 0.9412], ["O", 0.7398, 0.3043, 0.582], ["O", 0.9347, 0.1705, 0.4921], ["O", 0.1428, 0.7951, 0.7356], ["O", 0.9245, 0.7483, 0.6272], ["O", 0.5048, 0.6487, 0.3891], ["O", 0.2279, 0.535, 0.4268], ["Al", 0.7758, 0.4601, 0.0464], ["Al", 0.8423, 0.7139, 0.0477], ["O", 0.5893, 0.1833, 0.7356], ["O", 0.5042, 0.3136, 0.5224], ["O", 0.6947, 0.696, 0.5464], ["Al", 0.0643, 0.0506, 0.851], ["Al", 0.7179, 0.4038, 0.3018], ["O", 0.8773, 0.7713, 0.9128], ["O", 0.87, 0.3127, 0.7971], ["O", 0.3134, 0.7899, 0.3592], ["Al", 0.2529, 0.7333, 0.6485], ["Ge", 0.592, 0.3129, 0.6459], ["O", 0.1898, 0.1601, 0.5626], ["Al", 0.3485, 0.2576, 0.5482], ["Al", 0.3882, 0.8916, 0.4613], ["Al", 0.7738, 0.5797, 0.4917], ["O", 0.293, 0.6153, 0.2342], ["O", 0.4784, 0.3233, 0.9423], ["O", 0.7421, 0.8876, 0.7462], ["O", 0.6118, 0.3046, 0.2828], ["Ge", 0.6668, 0.034, 0.7458], ["O", 0.911, 0.7514, 0.1727], ["O", 0.4443, 0.1177, 0.9322], ["Al", 0.2656, 0.0693, 0.6624], ["Al", 0.9479, 0.0763, 0.0607], ["O", 0.0849, 0.0304, 0.0094], ["Al", 0.1407, 0.3176, 0.0855], ["Al", 0.4702, 0.2896, 0.3088], ["O", 0.3872, 0.767, 0.5621], ["O", 0.5456, 0.8841, 0.4777], ["O", 0.4208, 0.434, 0.3313], ["Al", 0.5547, 0.8042, 0.0876], ["O", 0.6444, 0.4996, 0.9744], ["O", 0.2504, 0.2531, 0.0107], ["O", 0.8283, 0.1157, 0.1608], ["O", 0.4618, 0.5616, 0.8208], ["O", 0.353, 0.796, 0.7724], ["O", 0.0743, 0.9665, 0.5702], ["O", 0.2598, 0.0286, 0.1735], ["O", 0.0155, 0.2243, 0.1195], ["Al", 0.5477, 0.4393, 0.8667], ["Al", 0.025, 0.547, 0.9532], ["Al", 0.621, 0.5875, 0.0997], ["O", 0.8435, 0.954, 0.0358], ["Al", 0.4532, 0.218, 0.8131], ["O", 0.7796, 0.9103, 0.5079], ["O", 0.7567, 0.0663, 0.8646], ["O", 0.4653, 0.3635, 0.74], ["O", 0.8801, 0.5628, 0.013], ["O", 0.3555, 0.9675, 0.5966], ["O", 0.1939, 0.3845, 0.2086], ["O", 0.5259, 0.9727, 0.7757], ["Al", 0.8663, 0.1525, 0.78], ["Al", 0.7864, 0.1662, 0.5191], ["O", 0.8349, 0.5278, 0.6295], ["O", 0.4513, 0.8364, 0.1986], ["Al", 0.3171, 0.8977, 0.2403], ["Al", 0.2376, 0.8704, 0.844], ["Al", 0.7281, 0.9957, 0.134], ["Al", 0.5353, 0.6995, 0.5446], ["Ge", 0.0439, 0.1116, 0.5731], ["Al", 0.197, 0.9369, 0.0525], ["O", 0.5511, 0.7557, 0.696], ["O", 0.4163, 0.2092, 0.1858]]}, "structure_after_r2scan": {"lattice_angstrom": [[11.51, -0.265, -0.006], [-0.265, 11.833, 0.017], [-0.006, 0.017, 11.303]], "sites_fractional": [["O", 0.0896, 0.6629, 0.2868], ["O", 0.3219, 0.928, 0.9625], ["Ge", 0.9545, 0.7287, 0.3168], ["O", 0.9514, 0.1561, 0.9155], ["Al", 0.9385, 0.3031, 0.9381], ["O", 0.8702, 0.6259, 0.3899], ["O", 0.2105, 0.8207, 0.1545], ["Al", 0.4741, 0.9652, 0.9432], ["Al", 0.2061, 0.6742, 0.39], ["O", 0.6639, 0.4089, 0.7511], ["O", 0.2704, 0.5794, 0.6789], ["O", 0.0093, 0.6277, 0.8172], ["Al", 0.8026, 0.397, 0.6871], ["Al", 0.5141, 0.4953, 0.4396], ["O", 0.9655, 0.9415, 0.8113], ["Al", 0.4697, 0.7027, 0.8329], ["O", 0.5973, 0.9574, 0.05], ["Ge", 0.6749, 0.9554, 0.4135], ["O", 0.4995, 0.6427, 0.1413], ["Al", 0.8758, 0.2599, 0.1837], ["O", 0.3619, 0.1724, 0.6828], ["O", 0.1226, 0.832, 0.9404], ["O", 0.6914, 0.9255, 0.2639], ["Al", 0.3314, 0.1122, 0.2791], ["O", 0.4924, 0.5444, 0.5855], ["O", 0.695, 0.7236, 0.0769], ["Al", 0.7803, 0.8133, 0.6142], ["O", 0.782, 0.105, 0.6507], ["O", 0.6704, 0.4884, 0.4282], ["O", 0.2012, 0.0172, 0.7894], ["O", 0.0529, 0.4006, 0.9628], ["Al", 0.3907, 0.4859, 0.6897], ["Al", 0.827, 0.9199, 0.8799], ["O", 0.2883, 0.3864, 0.6014], ["O", 0.8292, 0.3302, 0.0436], ["O", 0.0464, 0.4978, 0.6132], ["Al", 0.9661, 0.6034, 0.6691], ["Al", 0.174, 0.6771, 0.1531], ["O", 0.72, 0.5052, 0.1846], ["O", 0.0133, 0.1402, 0.715], ["Al", 0.0506, 0.8294, 0.5554], ["O", 0.1555, 0.7227, 0.5268], ["Al", 0.453, 0.8669, 0.6801], ["O", 0.9985, 0.8381, 0.4081], ["O", 0.3503, 0.2158, 0.3943], ["O", 0.3751, 0.9921, 0.355], ["Al", 0.3923, 0.2245, 0.0317], ["O", 0.8477, 0.3392, 0.3032], ["Al", 0.0135, 0.7905, 0.8339], ["O", 0.1418, 0.6059, 0.0304], ["Al", 0.1876, 0.4902, 0.5766], ["O", 0.6757, 0.1025, 0.4318], ["Al", 0.4299, 0.6943, 0.2679], ["Al", 0.2744, 0.473, 0.2935], ["O", 0.5009, 0.7963, 0.946], ["O", 0.7415, 0.3055, 0.5729], ["O", 0.9376, 0.1653, 0.4777], ["O", 0.1371, 0.8037, 0.7206], ["O", 0.9264, 0.7528, 0.6354], ["O", 0.5038, 0.646, 0.3946], ["O", 0.2237, 0.5295, 0.4298], ["Al", 0.7799, 0.4647, 0.0478], ["Al", 0.8464, 0.7185, 0.048], ["O", 0.587, 0.1815, 0.7281], ["O", 0.5004, 0.3238, 0.5157], ["O", 0.6926, 0.7, 0.5512], ["Al", 0.0652, 0.0538, 0.8497], ["Al", 0.7184, 0.4064, 0.3062], ["O", 0.8698, 0.776, 0.9072], ["O", 0.8732, 0.3121, 0.7914], ["O", 0.3136, 0.7887, 0.3618], ["Al", 0.2536, 0.724, 0.6527], ["Ge", 0.5911, 0.3125, 0.6408], ["O", 0.1916, 0.1645, 0.5542], ["Al", 0.3351, 0.2561, 0.5491], ["Al", 0.3917, 0.8877, 0.4638], ["Al", 0.7686, 0.588, 0.4944], ["O", 0.2919, 0.6166, 0.2391], ["O", 0.484, 0.3174, 0.9439], ["O", 0.738, 0.8942, 0.7413], ["O", 0.6088, 0.3092, 0.2818], ["Ge", 0.6654, 0.0372, 0.7406], ["O", 0.9192, 0.7626, 0.1735], ["O", 0.4422, 0.1149, 0.9329], ["Al", 0.2579, 0.059, 0.6506], ["Al", 0.949, 0.0825, 0.0619], ["O", 0.0834, 0.0315, 0.0121], ["Al", 0.1425, 0.3212, 0.0796], ["Al", 0.4663, 0.2917, 0.3111], ["O", 0.3877, 0.7616, 0.5652], ["O", 0.5486, 0.8861, 0.4864], ["O", 0.4175, 0.433, 0.3298], ["Al", 0.5597, 0.8027, 0.0892], ["O", 0.648, 0.5013, 0.9752], ["O", 0.2493, 0.2541, 0.0056], ["O", 0.825, 0.1198, 0.1599], ["O", 0.4584, 0.5534, 0.8289], ["O", 0.3444, 0.7871, 0.779], ["O", 0.0959, 0.9742, 0.5702], ["O", 0.2594, 0.0218, 0.1764], ["O", 0.013, 0.2303, 0.1177], ["Al", 0.5494, 0.4357, 0.8674], ["Al", 0.0305, 0.5507, 0.9511], ["Al", 0.6247, 0.5881, 0.1034], ["O", 0.8443, 0.9586, 0.0346], ["Al", 0.4521, 0.2125, 0.8097], ["O", 0.7878, 0.9111, 0.5009], ["O", 0.7573, 0.0695, 0.862], ["O", 0.4642, 0.3588, 0.7386], ["O", 0.8873, 0.5702, 0.0168], ["O", 0.3518, 0.9562, 0.601], ["O", 0.1911, 0.389, 0.2051], ["O", 0.5248, 0.9708, 0.7778], ["Al", 0.8688, 0.1554, 0.7751], ["Al", 0.7876, 0.1722, 0.5079], ["O", 0.8303, 0.5328, 0.63], ["O", 0.454, 0.8326, 0.1996], ["Al", 0.3208, 0.8941, 0.2395], ["Al", 0.2336, 0.8735, 0.8406], ["Al", 0.7285, 0.9974, 0.132], ["Al", 0.5321, 0.6942, 0.5529], ["Ge", 0.0448, 0.1114, 0.5637], ["Al", 0.1906, 0.9349, 0.0532], ["O", 0.5457, 0.7505, 0.7059], ["O", 0.4151, 0.2067, 0.1858]]}, "run_times": ["r²SCAN and HSE06 on the channel's crystal in our DFT code (8 atoms): 44 s on 16 vCPUs (Intel Xeon).", "melt and quench of the insulator on the channel with PET-MAD, 10 runs (257 atoms): 983 to 1,612 s each on 16 vCPUs (AMD EPYC).", "r²SCAN relaxation of the stack in our DFT code, 10 runs (257 atoms): 194 to 451 s each on 16 vCPUs (AMD EPYC, Intel Xeon).", "melt, quench and vibrations of the glass with PET-MAD, on its energy's gradient, 6 runs (125 atoms): 3,855 to 4,158 s each on 4 vCPUs (AMD EPYC).", "r²SCAN relaxation of the glass in our DFT code, 6 runs (125 atoms): 83 to 126 s each on 16 vCPUs (AMD EPYC).", "levels of the glass in our DFT code, once with HSE06 and twice with dielectric-dependent PBE0, 6 runs (125 atoms): 163 to 224 s each on 16 vCPUs (AMD EPYC)."]}